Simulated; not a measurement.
{"formula": "SnO", "space_group": "P4/nmm", "property": "a dopant's or impurity's charge states, levels and formation energy", "of": {"defect": "interstitial As"}, "series": ["Guests between the atoms in SnO (P4/nmm)", "As between the atoms in different crystals"], "results": {"r²SCAN+rVV10": {"method": {"name": "r²SCAN+rVV10 supercell at one k-point, searched from several starting structures in PBEsol, corrected for its size, and set against HSE06's band edges, with the energies of the states that are stable or nearly so from a larger supercell of 100 atoms", "program": "VASP 6.6.1 for the supercells and the alignment of the band edges, and our DFT code for the host's permittivities, gap in HSE06 and competing phases, with our own scripts for the search, the relaxations and the size correction", "known_error": "As it's run here, against 10 measured levels of interstitials (all in Si or Ge), this method was 0.08 eV off on average, or 7% of the gap (18% at worst), where guessing mid-gap is 27% off. Any that it didn't find in the gap (2) count as at its edge. That passed our mark. For impurities of all sorts it missed our pass mark in Ge, since it lacked over a fifth of the levels and it often mistook the change from one guest to another: 29 levels were 24% of the gap off on average, and mostly too high. The tests of the method as it's run here weren't blind: the calculation, and our rules for which values count, were refined after results on those cases had been seen, though nothing was fitted to them. Formation energies were checked only for 8 interstitial 3d metals in Si, and were 0.43 eV (16%) from measured ones on average, and mostly too low.", "formation_energies": "They are VASP's, all lowered by 0.05 eV, which is our DFT code's difference from it on single points at a charge of 0, each with its own elements. That is because VASP's PAW files here are lighter."}, "values": {"host_band_gap_in_HSE06_eV": 0.27, "stable_charges": [0, -1], "transition_levels": [{"charges": "0/-1", "above_valence_band_eV": 0.15, "below_conduction_band_eV": 0.13}], "formation_energy_with_fermi_level_at_valence_band_top_eV": {"+1": 3.21, "0": 3.01, "-1": 3.16}, "formation_energy_with_fermi_level_in_mid_gap_eV": 3.01, "growth_for_these_energies": {"favours_the_defect": "most", "chemical_potentials_from_elements_at_0_K_eV": {"As": -0.2}, "in_equilibrium_with": ["the phases into which the crystal would decompose, in its place", "elemental Sn", "solid Sn₄As₃ from the Materials Project"]}, "unpaired_electrons": {"0": 1, "-1": 0}}, "bader_charges": {"method": "Bader's partition of r²SCAN+rVV10's density in our DFT code, on VASP's structures and spins, in units of e. They are usually much smaller than formal charges.", "by_the_cell's_charge": {"0": {"guest": -0.77, "nearest_neighbours": [{"element": "Sn", "count": 5, "mean_charge": 1.46, "in_the_perfect_crystal": 1.33}]}, "−1": {"guest": -0.95, "nearest_neighbours": [{"element": "Sn", "count": 5, "mean_charge": 1.39, "in_the_perfect_crystal": 1.33}]}}}, "second_code": {"method": "Our DFT code repeated the stable states in r²SCAN+rVV10 as single points on VASP's structures and spins, with its own PAW files and its own energies of the elements. It then searched each for a lower electronic state, with the spin free and the atoms held. The structures, the band edges, any change in a larger supercell and any hydrogen-like estimate are taken from the first calculation, so those aren't checked.", "levels_above_valence_band": {"(0/−1)": {"VASP_eV": 0.15, "dft_eV": 0.17, "difference_as_percent_of_the_gap": 7.7}}, "formation_energy_from_the_elements_in_mid_gap": {"VASP_eV": 2.86, "dft_eV": 2.81, "difference_as_percent": -1.7}, "search_by_charge": {"0": "It found no state more than 0.05 eV lower.", "−1": "It found no state more than 0.05 eV lower."}}}, "HSE06": {"method": {"name": "HSE06 supercell at one k-point, with the atoms relaxed from where r²SCAN+rVV10 left them after a search in PBEsol, and corrected for its size, with r²SCAN+rVV10's changes of energy in a larger supercell of 100 atoms", "program": "Our DFT code, after the semilocal runs in VASP 6.6.1, with our own scripts for the search, the relaxations and the size correction", "known_error": "As it's run here, against 9 measured levels of interstitials (all in Si or Ge), this method was 0.13 eV off on average, or 12% of the gap (28% at worst), where guessing mid-gap is 26% off. Any that it didn't find in the gap (2) count as at its edge. That missed our pass mark, since it lacked over a fifth of the levels. It gave no value for 1 more. For impurities of all sorts it missed our pass mark in Ge, since it lacked over a fifth of the levels and it often mistook the change from one guest to another: 30 levels were 24% of the gap off on average, and mostly too high. The tests of the method as it's run here weren't blind: the calculation, and our rules for which values count, were refined after results on those cases had been seen, though nothing was fitted to them."}, "values": {"host_band_gap_eV": 0.33, "stable_charges": [0, -1], "transition_levels": [{"charges": "0/-1", "rests_on": "a hydrogen-like model with r²SCAN's band mass", "above_valence_band_eV": 0.11, "below_conduction_band_eV": 0.22, "kind": "shallow acceptor"}]}}, "DD-RSH-CAM": {"method": {"name": "DD-RSH-CAM supercell at one k-point, with the atoms relaxed from where r²SCAN+rVV10 left them after a search in PBEsol, and corrected for its size, with r²SCAN+rVV10's changes of energy in a larger supercell of 100 atoms", "program": "Our DFT code, after the semilocal runs in VASP 6.6.1, with our own scripts for the search, the relaxations and the size correction", "known_error": "As it's run here, against 9 measured levels of interstitials (all in Si or Ge), this method was 0.23 eV off on average, or 20% of the gap (54% at worst), and mostly too high, where guessing mid-gap is 26% off. Any that it didn't find in the gap (2) count as at its edge. That missed our pass mark, since it lacked over a fifth of the levels. It gave no value for 1 more. For impurities of all sorts it missed our pass mark in Ge, since it lacked over a fifth of the levels and it often mistook the change from one guest to another: 30 levels were 23% of the gap off on average, and mostly too high. The tests of the method as it's run here weren't blind: the calculation, and our rules for which values count, were refined after results on those cases had been seen, though nothing was fitted to them."}, "values": {"host_band_gap_eV": 0.56, "stable_charges": [0, -1], "transition_levels": [{"charges": "0/-1", "above_valence_band_eV": 0.21, "below_conduction_band_eV": 0.35}], "capture_of_a_carrier": {"charge_before": 0, "captures": "electron", "zero_phonon_line_eV": 0.35, "relaxation_energy_eV": 0.49, "mean_phonon_energy_meV": 39, "huang_rhys_factor": 12.7, "classical_barrier_to_nonradiative_capture_eV": 0.01, "emission_peak_if_radiative_eV": null, "emission_width_at_300_K_eV": null}}}}, "agreement": "The functionals r²SCAN+rVV10, HSE06 and DD-RSH-CAM agree that this defect can turn negative (an acceptor level), and that it is stable at a charge of 0 and −1. A level counts here however deep it is, and needn't dope the crystal. The one level that can be compared is (0/−1): r²SCAN+rVV10, HSE06 and DD-RSH-CAM put it 56%, 33% and 37% of the way up their gaps, and differ by 23% of the gap. In HSE06 it is taken as shallow, with a hydrogen-like model's depth. These results aren't independent: the hybrids start from r²SCAN+rVV10's structures and spins, or from each other's, and try no other charge, and r²SCAN+rVV10 takes HSE06's band edges.", "formation_energy_from_the_elements_in_mid_gap": {"about": "The guest comes from its element at 0 K, and any atom that it replaces returns to its own, so no compound limits their chemical potentials. The Fermi level is in the middle of HSE06's gap, and each method has its own lowest charge there. The elements have r²SCAN's structures and magnetic orders in each method, but for weak moments and moves worth under 0.05 eV, and any change that r²SCAN found in a larger supercell is added in each. Unless it's noted otherwise, the r²SCAN and rev-vdW-DF2 values are VASP's, shifted by our DFT code's difference from it on single points in r²SCAN. The HSE06 value comes from the same code and supercells as its levels, with no dispersion forces. The rev-vdW-DF2 value comes from single points in VASP on r²SCAN's structures and spins, at each charge within 0.5 eV of the lowest in r²SCAN. HSE06's and rev-vdW-DF2's formation energies haven't been checked against measurements. The charge in mid-gap is 0 in r²SCAN+rVV10, −1 in HSE06, −1 in rev-vdW-DF2.", "r²SCAN+rVV10": {"program": "VASP, shifted towards our DFT code", "charge": 0, "energy_eV": 2.81}, "HSE06": {"program": "our DFT code", "charge": -1, "energy_eV": 2.99, "by_charge_with_fermi_level_at_valence_band_top_eV": {"−1": 3.16}}, "rev-vdW-DF2": {"program": "VASP, shifted towards our DFT code", "charge": -1, "energy_eV": 2.89}, "agreement": {"on_the_sign": "they agree", "spread_eV": 0.18, "spread_as_percent_of_the_mean_size": 6}}, "explaining_quantities": {"about": "These are for the first supercell, and the charges that came out stable, except those whose energy is only an estimate. Each functional relaxes from the last one's structure, and stops once it's predicted to gain under 8 meV more (16 in r²SCAN, after its first step), so distances may be a few hundredths of an Å off its own minimum, or still the last one's. One k-point can split bonds that should be equal, by as much as 6% for a soft centre in a narrow gap, and so a splitting of that size doesn't show a real distortion. A guest's move off its site may be false too. Orbitals are Kohn–Sham ones at the supercell's one k-point, which misses the band edges, and count from that functional's own valence-band top with no correction for the cell's charge, so they aren't transition levels. The nearest atoms needn't all be bonded.", "host_band_edges_on_r²SCAN+rVV10's_structure_with_the_mean_potentials_aligned": {"r²SCAN+rVV10": {"valence_band_top_eV": 0.0, "conduction_band_bottom_eV": 0.03}, "HSE06": {"valence_band_top_eV": -0.16, "conduction_band_bottom_eV": 0.11}}, "host_static_permittivity_in_r²SCAN_principal_values": [12.6, 22.2, 22.2], "r²SCAN+rVV10": {"moments_and_shares": "within VASP's atomic spheres", "by_charge": {"0": {"nearest_atoms_Å": {"Sn": [2.41, 2.81, 2.82, 2.87, 2.87], "O": [2.95, 2.95, 2.97, 2.97]}, "largest_move_of_a_host_atom_Å": 0.87, "the_cell's_moment_μB": 1, "moment_on_the_guest_μB": 0.17, "highest_filled_orbital": {"eV": -0.21, "percent_on_the_guest": 8}, "lowest_empty_orbital": {"eV": 0.2, "percent_on_the_guest": 19}}, "-1": {"nearest_atoms_Å": {"Sn": [2.39, 2.82, 2.83, 2.83, 2.83], "O": [2.94, 2.95, 2.97, 2.98]}, "largest_move_of_a_host_atom_Å": 0.87, "the_cell's_moment_μB": 0, "highest_filled_orbital": {"eV": -0.2, "percent_on_the_guest": 10}, "lowest_empty_orbital": {"eV": 1.1, "percent_on_the_guest": 2}}}}, "HSE06": {"moments_and_shares": "Hirshfeld's and Voronoi's, in our DFT code", "by_charge": {"-1": {"nearest_atoms_Å": {"Sn": [2.36, 2.82, 2.83, 2.83, 2.83], "O": [2.94]}, "largest_move_of_a_host_atom_Å": 0.84, "the_cell's_moment_μB": 0, "highest_filled_orbital": {"eV": -0.33, "percent_on_the_guest": 10}, "lowest_empty_orbital": {"eV": 1.44, "percent_on_the_guest": 2}}}}, "DD-RSH-CAM": {"moments_and_shares": "Hirshfeld's and Voronoi's, in our DFT code", "by_charge": {"0": {"nearest_atoms_Å": {"Sn": [2.41, 2.82, 2.83, 2.87, 2.87], "O": [2.93, 2.93, 2.95, 2.96]}, "largest_move_of_a_host_atom_Å": 0.83, "the_cell's_moment_μB": 1, "moment_on_the_guest_μB": 0.27, "highest_filled_orbital": {"eV": -0.25, "percent_on_the_guest": 12}, "lowest_empty_orbital": {"eV": 0.77, "percent_on_the_guest": 24}}, "-1": {"nearest_atoms_Å": {"Sn": [2.36, 2.81, 2.82, 2.83, 2.83], "O": [2.95]}, "largest_move_of_a_host_atom_Å": 0.83, "the_cell's_moment_μB": 0, "highest_filled_orbital": {"eV": -0.33, "percent_on_the_guest": 10}, "lowest_empty_orbital": {"eV": 1.66, "percent_on_the_guest": 2}}}}}, "structure": {"host": {"relaxed_in": "r²SCAN+rVV10", "relaxed_by": "our DFT code", "origin_choice": 2, "cell": {"a": 3.795, "c": 4.767}, "sites": [["Sn", "2c", 0.25, 0.25, 0.2403], ["O", "2a", 0.75, 0.25, 0]], "starting_structure": "a measured one from the Crystallography Open Database"}, "defect_in_r²SCAN+rVV10": {"supercell_vectors_Å": [[7.589, -3.795, 4.767], [3.795, 7.589, -4.767], [-3.795, 7.589, 4.767]], "the_16_nearest_atoms_from_the_guest_by_charge_Å": {"0": [["Sn", -0.01, -0.02, 2.41], ["Sn", -1.85, 1.87, -1.0], ["Sn", 1.88, -1.85, -0.99], ["Sn", -1.91, -1.91, -0.97], ["Sn", 1.94, 1.9, -0.95], ["O", 0.02, 1.95, -2.21], ["O", 0.01, -1.94, -2.22], ["O", 1.98, 0.02, -2.22], ["O", -1.96, -0.01, -2.24], ["Sn", 0.02, 0.02, -3.31], ["O", -1.97, -0.05, 3.05], ["O", 1.95, 0.01, 3.06], ["O", -0.03, 1.91, 3.11], ["O", 0.02, -1.94, 3.1], ["Sn", 0.03, -3.7, 1.59], ["Sn", -0.03, 3.69, 1.63]], "-1": [["Sn", -0.01, -0.04, 2.39], ["Sn", -1.87, 1.87, -0.96], ["Sn", -1.89, -1.89, -0.93], ["Sn", 1.89, -1.89, -0.94], ["Sn", 1.92, 1.86, -0.95], ["O", -0.01, 1.94, -2.21], ["O", 0.0, -1.97, -2.2], ["O", -1.97, -0.03, -2.22], ["O", 1.98, -0.01, -2.22], ["Sn", 0.0, -0.01, -3.28], ["O", -1.97, -0.07, 3.03], ["O", 1.95, 0.0, 3.05], ["O", -0.03, 1.89, 3.11], ["O", 0.02, -1.97, 3.09], ["Sn", -0.04, 3.64, 1.57], ["Sn", 3.71, -0.01, 1.54]]}}}, "notes": {"on all the methods": ["Charges from +1 to −3 were calculated, in a supercell of 48 atoms whose images lie 9.7 Å apart. There, at one mean-value k-point, away from Γ, VASP relaxed 53 defect structures with PBEsol, and then, with r²SCAN+rVV10, the best at each charge that the defect held. A relaxation stops, often at its first step in the second functional, once it is predicted to gain under 4 meV more in the first or 8 meV in the second (16 after its first step), and that gain is counted. One that runs out of steps may have up to 50 meV left. The size correction (after Kumagai and Oba) uses a static permittivity of 13 to 22 by axis. That permittivity may not be converged. Of the structures in PBEsol, 36 began from random places, at charges of +1, 0 and −1, and one of these came to no usable end. Where PBEsol left other forms near the best there, the lowest few were relaxed in r²SCAN+rVV10 too. Last, one in PBEsol began from the best structure of a nearby charge. That stage found no clearly lower state that is counted.", "Only its likeliest places and some random ones were calculated, so a lower one may have been missed.", "A guest that takes a host atom's site, and leaves that atom between the others, can count as this defect too, but the search often misses such forms. The values aren't compared with those of the two as separate defects, which may cost less.", "Only the nearest neighbours are listed, so longer bonds may be left out.", "Every value leaves out spin–orbit coupling.", "The host was relaxed with its symmetry kept. On a coarser k-mesh that both codes took, VASP's gap with the supercell's PAW files differs from our DFT code's in HSE06 by +0.017 eV (+6.2%), and in DD-RSH-CAM by +0.030 eV (+8.4%).", "DD-RSH-CAM's share of exact exchange comes from the electronic permittivity in r²SCAN, and wasn't made self-consistent. Fitted to the screening in the random-phase approximation on r²SCAN's bands, its inverse range is 1.30 Å⁻¹.", "The search can still miss a lower structure. In 91 settled defects of a random sample, twelve further random starting structures at each charge that they held lowered the least energy at some Fermi level by over 0.1 eV in 11, in r²SCAN's first supercell. The median of those falls was 0.4 eV (17% of the gap), and the largest 1.9 eV. Counting unstable charges too, 27 of 424 states fell by over 0.1 eV. This record's values include no such further random structures.", "These energies rest on one k-point, even in the larger supercell. ", "To scale any error here, 0.1 eV is 37% of this crystal's gap in HSE06. The tests and other runs of ours that the methods' notes cite mostly used earlier builds of the programs."], "on r²SCAN+rVV10": ["Aligned by the mean electrostatic potential, HSE06's valence-band top lies 0.16 eV below r²SCAN+rVV10's, and its conduction-band bottom 0.08 eV above r²SCAN+rVV10's, whose gap is 0.03 eV with the supercell's settings. Since its bands meet or nearly do, r²SCAN+rVV10's edges needn't be the same states as HSE06's, so whatever rests on them is rough. Unless it is said below, a deep level stays put while those edges move, so its depth changes by that edge's shift.", "With r²SCAN+rVV10, VASP also relaxed the states that are stable or nearly so in a larger supercell, of 100 atoms whose images lie 12.3 Å apart, and corrected them likewise. That changed their energies by +0.16 eV at +1, −0.02 eV at 0 and −0.07 eV at −1. Relaxations with four k-points were also run there, but one of them didn't finish, moved the far atoms too or let a carrier into a band, so these energies are the one k-point's. The results include those changes, while the structures are the first cell's. Any other charge takes the change of the nearest one that was repeated. Counting from the valence-band top, the first cell alone gave (0/−1) at 0.19 eV.", "No positive state was found to be stable in the gap (though the crossing (+1/0) lies only 0.20 eV inside the valence band).", "At a charge of −1, it has 5 Sn at 2.39 to 2.83 Å, and one Sn atom has moved 0.9 Å away from it. At a charge of 0, with one unpaired electron and 55% of the atoms' spin on one As and two Sn, it has 5 Sn at 2.41 to 2.87 Å, and one Sn atom has moved 0.9 Å away from it.", "These energies put the crystal 40 meV per atom above its competing phases of other formulas, so it is taken as level with them, which narrows the chemical potentials' range or fixes them. From its element at 0 K, whatever else that would form, it costs 0.20 eV less.", "With the Fermi level at the valence-band top, the formation energy is 6.55 eV at a charge of −3. By these runs that charge is never stable, and in a larger cell the defect may not keep it.", "O₂ is taken as no richer than at 1000 K and 1 bar, and all else is at 0 K.", "The chemical potentials rest on energies at 0 K in r²SCAN+rVV10, by our DFT code, of the elements, the host and any competing phases, each relaxed within its symmetry and searched for lower magnetic states in small cells. Those phases were picked from lists of known and predicted crystals by earlier calculations and learned potentials' estimates, so one may have been missed. Unmeasured cells that seem to be only the host with a little of the guest weren't counted."], "on HSE06": ["Our DFT code then relaxed the perfect cell and four of the defect's structures in HSE06, on the same lattice but without dispersion forces. The perfect cell's atoms moved by up to 0.02 Å, which gained 0.05 eV, and the defect's structures were given the same moves beforehand. The valence-band top and the gap of 0.33 eV are HSE06's by our DFT code for the crystal's own cell, whose atoms were relaxed likewise, but on a k-mesh and with its symmetry kept. That widened the gap by 0.06 eV.", "At each structure's end our DFT code searched for a lower electronic state, with the net spin free. The atoms were held in that search, so it can miss a state that is lower only once they have moved. For the states that count it found none more than 0.03 eV lower.", "With r²SCAN+rVV10, VASP also relaxed the states that are stable or nearly so in a larger supercell, of 100 atoms whose images lie 12.3 Å apart, and corrected them likewise. That changed their energies by +0.16 eV at +1, −0.02 eV at 0 and −0.07 eV at −1. Relaxations with four k-points were also run there, but one of them didn't finish, moved the far atoms too or let a carrier into a band, so these energies are the one k-point's. HSE06 wasn't run in that cell, and its energies at those charges are given the same changes. Any other charge takes the change of the nearest one that was repeated.", "As the Fermi level rises through the gap, the defect's charge goes from 0 to −1. (0/−1) is shallow: no deeper state of its hole was found, and a hydrogen-like model with a calculated band mass of 2.6 free-electron masses binds it by roughly 0.11 eV. No positive state was found to be stable in the gap (though the crossing (+1/−1) lies only 0.05 eV inside the valence band).", "Counting from the valence-band top, the study from r²SCAN+rVV10's energies, in HSE06's gap of 0.27 eV on r²SCAN's structure, has (0/−1) at 0.15 eV.", "At a charge of −1, it has 5 Sn at 2.36 to 2.83 Å, and one Sn atom has moved 0.8 Å away from it.", "The defect's own relaxation in HSE06 gained 0.02 eV at +1, 0.02 eV at 0, 0.02 eV at −1 and 0.06 eV at −3.", "A shallow level's depth isn't the hybrid's own, since the model takes the mass and permittivity that the study in r²SCAN used."], "on DD-RSH-CAM": ["Our DFT code then relaxed the perfect cell and four of the defect's structures in DD-RSH-CAM, on the same lattice but without dispersion forces. The perfect cell's atoms moved by up to 0.03 Å, which gained 0.26 eV, and the defect's structures were given the same moves beforehand. The valence-band top and the gap of 0.56 eV are DD-RSH-CAM's by our DFT code for the crystal's own cell, whose atoms were relaxed likewise, but on a k-mesh and with its symmetry kept. That widened the gap by 0.20 eV. DD-RSH-CAM's share of exact exchange falls from 100% at short range to 13% at long range, which is the inverse of the crystal's electronic permittivity, and is half way between at 0.4 Å.", "At each structure's end our DFT code searched for a lower electronic state, with the net spin free. The atoms were held in that search, so it can miss a state that is lower only once they have moved. For the states that count it found none more than 0.03 eV lower.", "With r²SCAN+rVV10, VASP also relaxed the states that are stable or nearly so in a larger supercell, of 100 atoms whose images lie 12.3 Å apart, and corrected them likewise. That changed their energies by +0.16 eV at +1, −0.02 eV at 0 and −0.07 eV at −1. Relaxations with four k-points were also run there, but one of them didn't finish, moved the far atoms too or let a carrier into a band, so these energies are the one k-point's. DD-RSH-CAM wasn't run in that cell, and its energies at those charges are given the same changes. Any other charge takes the change of the nearest one that was repeated.", "As the Fermi level rises through the gap, the defect's charge goes from 0 to −1. (0/−1) lies 0.21 eV above the valence-band top and 0.35 eV below the conduction-band bottom. No positive state was found to be stable in the gap (though the crossing (+1/0) lies only 0.05 eV inside the valence band).", "Counting from the valence-band top, the study from r²SCAN+rVV10's energies, in HSE06's gap of 0.3 eV, has (0/−1) at 0.15 eV. That puts (0/−1) 0.13 eV below HSE06's conduction-band bottom.", "At a charge of −1, it has 5 Sn at 2.36 to 2.83 Å, and one Sn atom has moved 0.8 Å away from it. At a charge of 0, with one unpaired electron and 57% of the atoms' spin on one As and two Sn, it has 5 Sn at 2.41 to 2.87 Å and 2 O at 2.93 Å, and one Sn atom has moved 0.8 Å away from it.", "The defect's own relaxation in DD-RSH-CAM gained 0.03 eV at +1, 0.03 eV at 0, 0.04 eV at −1 and 0.08 eV at −3.", "At a charge of 0 the defect can capture an electron from the conduction-band bottom, which frees 0.35 eV. The atoms then move, by 2.6 amu^½ Å in mass-weighted distance, and give 0.49 eV to phonons, which is more than that, so it gives off no light. Of that relaxation, 0.21 eV is the correction for the cell's size, mostly for the ions' polarisation beyond it. The motion and its forces are only those within the cell. By the forces that set off that motion, the phonons' mean energy is 39 meV, and so the Huang–Rhys factor is 13. The two states' parabolas cross 0.01 eV up, which is the classical barrier to capture without light. Any error in DD-RSH-CAM's gap passes into these energies. Stiff modes rule the phonons' mean energy, so the Huang–Rhys factor is a lower bound. This hybrid's light, as it's calculated here, wasn't checked against measurement. This capture's relaxation rests on one k-point in the first supercell, and has no usable check on more. ", "In our tests on oxides of Zn, Cd or main-group metals, DD-RSH-CAM's gap was usually wider than the measured one, in nine of them by 0.7 eV on average. So this gap may be too wide, and levels may lie nearer one edge or both than is given."]}, "run_times": ["HSE06 single point, with a search for lower states, in our DFT code (48 atoms): 163 s on 8 vCPUs (AMD EPYC).", "HSE06 relaxation, with a search for lower states, in our DFT code, 5 runs (48 to 49 atoms): 127 to 682 s each on 8 vCPUs (AMD EPYC, Intel Xeon).", "HSE06 band edges of the host in our DFT code (4 atoms): 5 s on 16 vCPUs (AMD EPYC).", "HSE06 relaxation of the host's own cell in our DFT code (4 atoms): 30 s on 8 vCPUs (Intel Xeon).", "HSE06 band edges of the host in our DFT code (4 atoms): 15 s on 8 vCPUs (AMD EPYC).", "DD-RSH-CAM single point, with a search for lower states, in our DFT code, 2 runs (48 to 49 atoms): 133 to 249 s each on 8 vCPUs (AMD EPYC).", "DD-RSH-CAM relaxation, with a search for lower states, in our DFT code, 5 runs (48 to 49 atoms): 233 to 1,200 s each on 8 vCPUs (AMD EPYC, Intel Xeon).", "DD-RSH-CAM band edges of the host in our DFT code (4 atoms): 12 s on 16 vCPUs (AMD EPYC).", "DD-RSH-CAM relaxation of the host's own cell in our DFT code (4 atoms): 20 s on 8 vCPUs (AMD EPYC).", "DD-RSH-CAM band edges of the host in our DFT code (4 atoms): 45 s on 8 vCPUs (Intel Xeon).", "HSE06 single point of a reference in our DFT code (2 atoms): 57 s on 8 vCPUs (AMD EPYC).", "r²SCAN+rVV10 single point, with a search for lower states, in our DFT code, 3 runs (48 to 49 atoms): 29 to 139 s each on 8 vCPUs (AMD EPYC, Intel Xeon).", "r²SCAN+rVV10 single point of a reference in our DFT code (2 atoms): 8 s on 8 vCPUs (AMD EPYC)."]}